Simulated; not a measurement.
{"film": "amorphous In–Nb oxide (In:Nb = 5:1)", "defect": "an oxygen vacancy", "series": "Oxygen vacancies in amorphous In–Nb oxide (In:Nb = 5:1), from site to site", "method": "Plane-wave PAW DFT in our DFT code, at the one k-point (¼, ¼, ¼) and at the film's own fixed lattice. r²SCAN found the structures, with the middle of a smooth cutoff at 330 eV in the searches and then at 540 eV. HSE06, DD-PBE0 and HISS are single points at those structures, at 510 eV. DD-PBE0 has 1/ε∞ = 0.242 of exact exchange, by the film's calculated ε∞, and HISS is a double range-separated hybrid. An even number of electrons was relaxed without spin, and then tested for a lower magnetic state in r²SCAN, but in the hybrids' single points only at saddles with a narrow gap, and where Nb has about a fifth or more of r²SCAN's highest filled level. \"HSE06, relaxed\" is no single point, but has each structure converged again in HSE06. At each charge DFT relaxed starting structures about the site, and for a full shell that stayed there a learned potential proposed more. The lowest form at the site was taken, which needn't be the lowest in the cell. Where hops were searched, it then settled, step by step, into any lower minimum that it reaches with its electrons kept, either over less than 0.2 eV or, if that minimum is no hop away, by a way no higher than its lowest hop. Values are for the settled form unless they say otherwise. No search was made for single electrons on one or two Nb ions, which r²SCAN may not hold. A vacancy lies at that O site of the perfect film which is left over when all O are matched to those by the least movement, so it can move while trapped electrons stay on some of the same metals. An ionised one often settles at another site, and its main level then includes that move. Annealing, which wasn't done, would let an ionised one find lower sites and the glass close up further about it, and so raise its levels. Where no other start held two electrons, some moved metals or an O by 1 to 3 Å to make room for them, and how fast such a form arises is unknown. A formation energy has the Fermi level at the conduction edge, counts O from ½O₂ and H from ½H₂ at rest, and has Kumagai and Oba's correction for a charge's images. A level (q/q′) is the Fermi level at which those charges tie. Levels are counted from the same method's conduction edge in the perfect cell, with its atoms at rest, so a negative one is in the gap and a positive one in the band. That edge is at Γ, from a 2×2×2 mesh. Electrons that spread over more than a quarter of the atoms are the band's, and give no value. Atoms' shares and charges, lengths and harmonic wavenumbers are r²SCAN's. A free energy adds the ideal gas and three modes for each atom that comes or goes, and no other change in the film's vibrations or edges. To see whether the glass itself had relaxed, each full shell's form was undone, with any missing O put back in the best of up to 25 holes. A form one hop away wasn't, and may include such a gain. It's the end of one of the lowest few hops, and others may end lower. A metal counts as bonded to O and to H within 2.65 and 2.45 Å for In and 2.65 and 2.35 Å for Nb. A bond to O is broken or made if it passes that by 0.15 Å on both sides. Coordinates are in Å from the O, the vacant site, the H or the middle of two H.", "film's_making": "The film is modelled by 6 cubic and periodic cells of 160 atoms, with no surface and no hydrogen of their own. They're fully oxidised (In at +3, Nb at +5), so no cation dopes them, and they have no carriers. A learned potential cooled each from a melt, at 30 K/ps from 1,900 to 700 K, at no pressure. Its cations began mixed at random, and cells so small can't show whether they would separate. r²SCAN relaxed the cells to zero pressure, though a cube keeps a shear stress, mostly of 1 to 2 GPa, and aged them: it put a vacancy (neutral, and +2) or a proton at each O, or a hydride beside each metal atom, relaxed, undid that and relaxed again, and kept forms that were over 0.04 eV lower with no O–O or metal–metal bond. A wider search can still find lower ones. A sputtered or ALD film isn't made so, and its structure may differ.", "known_errors": "A random sample of defects was repeated, across some tens of amorphous oxides of In or Sn with various other cations. At the same structures, 34 r²SCAN levels differed in VASP by 0.03 eV, and 70 formation energies by 0.05 (root mean squares; 2 and 4% of the gap). From each method's conduction edge, 136 levels lay on average 0.53 eV higher in r²SCAN than in the RPA with G₀W₀'s edge, and 0.38 higher in HSE06 (20 and 14% of G₀W₀'s gap). DD-PBE0's and HISS's differed from the RPA's by 2 and 4% of it (root mean squares), though their gaps are 19 and 23% wider. None of those was a one-electron level, or that of a hydroxyl's own search. The following tests are of the same methods in amorphous In–Ga–Zn oxides, and not in this film. At 34 sites r²SCAN's search was repeated with twice the effort and another seed. Of their 60 forms, 49 kept their energy within 0.05 eV. Seven came out lower, by up to 0.4 eV (about 30% of r²SCAN's gap), and four higher, by up to 0.75. Forms in five compositions were relaxed again in cells eight times as large, in r²SCAN at the lower cutoff and with no new search. Some bare vacancies then gave their electrons to the band, and fell by 0.4 to 1.5 eV (30% of r²SCAN's gap or more), so the small cell can hold forms that a film wouldn't. They were all three neutral ones whose filled level lay within 0.3 eV of the conduction edge, three of 13 from there to 0.7, and seven of nine at +1 within 0.6, but none of 13 deeper forms. With electrons kept at the defect, 39 levels moved by 0.05 eV (root mean square; 4% of that gap), and 81 formation energies by 0.06, but 20 others, in which more than five atoms move over 0.5 Å, by 0.18 (15%). Where the ionised vacancy barely stays at its site, how far it settles depends on the search. ", "lab_check": "Nothing that this method gives for defects in this film has been checked against measurements. Against six measured amorphous oxides with Sn or Mg, HSE06's gaps were on average 31% too narrow, and HISS's and DD-PBE0's 12 and 15% off (root mean squares). What follows is of the same method in oxides of In, Ga and Zn alone. We found no measured thermodynamic level or formation energy of this defect in an amorphous film, so those and their trends with composition are unchecked. In crystalline ZnO, each method makes the vacancy deep, with no stable +1 charge, as is observed. Its filled level's depth there was 32% (1.0 eV) less than its absorption peak's energy in HSE06, which misses our bar of 0.8 eV, and 9 to 11% less in DD-PBE0 and HISS. With no bar set, 53 neutral vacancies' filled levels in amorphous InGaZnO₄ were compared with the mean optical depths of states in two sorts of transistor, which were put down to vacancies only by comparison with DFT. On average HSE06's were 17 and 31% too shallow, DD-PBE0's 36 and 13% too deep, and HISS's within 15%. HSE06's gap of amorphous InGaZnO₄ is 21% under measured ones, and DD-PBE0's and HISS's are 8 to 9% over.", "cell": {"atoms": "In50 Nb10 O100", "side_Å": 12.79, "film's_density_g/cm³": 6.45}, "site": "cell 5, site 85 (In3Nb), an O that was chosen at random, apart from its cell's others, but its defect then led to a lower form of the cell, in which it needn't be a typical one", "that_O_in_the_perfect_film": {"its_metals_(and_how_many_O_each_has)": "In at 2.10 Å (5 O), Nb at 2.12 Å (5 O), In at 2.24 Å (6 O), In at 2.26 Å (6 O)", "Bader_charge_e": -1.3, "electron's_potential_energy_over_the_mean_at_O_eV": -0.29, "atoms_within_3.5_Å_xyz": "O 0.00 0.00 0.00; In -1.20 -1.39 1.03; Nb -0.72 -0.12 -1.99; In 2.13 -0.59 -0.36; In 0.38 2.07 0.82; O 1.21 0.00 -2.27; O -1.76 -1.53 -1.24; O 2.17 -0.74 1.73; O -1.69 2.19 0.81; O 2.51 1.48 0.29; O -1.45 1.55 -2.17; O 0.68 2.79 -1.17; O 1.52 -2.57 -0.95; O -0.68 -1.28 3.04; O 1.14 1.69 2.76; O -3.04 -0.55 1.56"}, "cell's_gap_eV": {"r²SCAN": 1.92, "HSE06": 2.87, "DD-PBE0": 3.5, "HISS": 3.78, "HSE06, relaxed": 2.92}, "calculated_static_permittivity_in_the_correction": 19.2, "charges": [{"charge": "+2", "starting_structures": "30, of which 6 went to another place or bonding", "film's_change": {"furthest_move": "O by 1.47 Å", "move_over_0.5_Å": "7 O, 4 In and 1 Nb", "bonds_broken": "7 In–O and 1 Nb–O", "bonds_made": "8 In–O and 1 Nb–O"}, "atoms_within_3.5_Å_xyz": "O -0.93 0.91 0.94; In -0.90 -1.25 1.13; O 0.81 -0.19 -2.08; O 1.35 -1.17 1.39; O -1.59 -1.38 -1.07; In 2.25 -0.85 -0.49; In 0.79 2.07 1.07; Nb -1.11 -0.11 -2.33; O 2.70 1.10 0.43; O 1.09 2.60 -0.99; O -1.43 1.73 -2.15; O 1.53 -2.74 -1.06; O -3.00 -0.79 1.50", "formation_energy_eV": {"r²SCAN": 3.06, "HSE06": 3.14, "DD-PBE0": 3.73, "HISS": 4.28, "HSE06, relaxed": 3.24}, "of_which_the_images'_correction_in_r²SCAN_eV": 0.24, "a_lower_form_one_hop_away": {"hop": "the vacancy moves", "barrier_in_r²SCAN_eV": 1.13, "formation_energy_eV": {"r²SCAN": 2.44, "HSE06": 2.51, "DD-PBE0": 3.1, "HISS": 3.56}}}, {"charge": "+1", "starting_structures": "4, of which 3 gave electrons to the conduction band", "trapped_electrons": {"of_the_highest_filled_level": "In with 4 O has 33% (and gains 0.47 e), In with 5 O has 5% (and gains 0.10 e)", "closest_of_those_metals": "In–In at 3.59 Å, against 3.69 in the perfect film"}, "film's_change": {"furthest_move": "O by 2.02 Å", "move_over_0.5_Å": "11 O and 1 In", "bonds_broken": "9 In–O", "bonds_made": "5 In–O and 1 Nb–O"}, "trapped_electrons'_Kohn–Sham_level_eV": {"r²SCAN": -0.59, "HSE06": -1.02, "DD-PBE0": -1.63, "HISS": -1.49, "HSE06, relaxed": -0.94}, "formation_energy_eV": {"r²SCAN": 4.26, "HSE06": 4.21, "DD-PBE0": 4.52, "HISS": 5.12, "HSE06, relaxed": 4.27}, "of_which_the_images'_correction_in_r²SCAN_eV": 0.04}, {"charge": "0", "starting_structures": "36, of which 9 gave electrons to the conduction band", "trapped_electrons": {"of_the_highest_filled_level": "In with 4 O has 30% (and gains 0.85 e), In with 5 O has 8% (and gains 0.21 e)", "closest_of_those_metals": "In–In at 3.16 Å, against 3.69 in the perfect film"}, "film's_change": {"furthest_move": "O by 2.01 Å", "move_over_0.5_Å": "9 O and 1 In", "bonds_broken": "8 In–O", "bonds_made": "6 In–O"}, "atoms_within_3.5_Å_xyz": "In -0.79 -1.11 1.04; In 2.06 -0.68 -0.24; O 0.96 -0.13 -2.16; In 0.42 2.22 0.86; O -1.73 -1.26 -1.27; Nb -0.94 -0.02 -2.37; O -1.61 2.07 0.61; O 2.41 1.43 0.25; O 2.41 -0.65 1.90; O 0.69 2.86 -1.19; O -1.44 1.76 -2.30; O 1.74 -2.65 -0.93; O -2.88 -0.47 1.56; O -1.04 -3.22 0.53; O 1.13 1.73 2.78", "trapped_electrons'_Kohn–Sham_level_eV": {"r²SCAN": -0.66, "HSE06": -1.11, "DD-PBE0": -1.72, "HISS": -1.51, "HSE06, relaxed": -1.21}, "formation_energy_eV": {"r²SCAN": 4.07, "HSE06": 3.81, "DD-PBE0": 3.82, "HISS": 4.45, "HSE06, relaxed": 3.84}}], "level_(+2/0)_from_the_conduction_edge_eV": {"r²SCAN": 0.5, "HSE06": 0.34, "DD-PBE0": 0.05, "HISS": 0.09, "HSE06, relaxed": 0.3}, "that_level_with_the_lower_forms_one_hop_away_eV": {"r²SCAN": 0.81, "HSE06": 0.65, "DD-PBE0": 0.36, "HISS": 0.45}, "stable_charge_at_the_conduction_edge,_before_any_hop": {"r²SCAN": "+2", "HSE06": "+2", "DD-PBE0": "+2", "HISS": "+2", "HSE06, relaxed": "+2"}, "those_methods_agree_on_it": true, "levels_with_every_charge_at_the_chosen_site_eV": {"(+2/+1)": {"r²SCAN": 1.2, "HSE06": 1.07, "DD-PBE0": 0.79, "HISS": 0.84, "HSE06, relaxed": 1.02}, "(+1/0)": {"r²SCAN": -0.19, "HSE06": -0.4, "DD-PBE0": -0.69, "HISS": -0.66, "HSE06, relaxed": -0.43}}, "correlation_energy_U_there,_the_second_electron's_level_less_the_first's_eV": {"r²SCAN": -1.39, "HSE06": -1.47, "DD-PBE0": -1.48, "HISS": -1.5, "HSE06, relaxed": -1.45}, "notes": ["Adding this defect and undoing it lowered the cell by 0.07 eV in r²SCAN, so the search began again from the lower cell, in which the chosen O may have moved, and all values are counted from that.", "At charge +1, in r²SCAN, the highest filled level lies over the conduction edge or within 0.6 eV of it, so in a larger cell the band may take its electrons.", "At charge 0, the film doesn't go back once the defect is undone, but in r²SCAN stays 0.07 eV over where it began."], "note_on_the_runs": "A run of rough relaxations has up to four, with the time of all and the steps of the longest.", "run_times": ["rough r²SCAN relaxations of a search, in our DFT code, 76 runs (159 to 160 atoms): 65 to 2,122 s each on 4 vCPUs (AMD EPYC, AMD EPYC 9755, Intel Xeon).", "relaxations with a learned potential, and not DFT, 4 runs (159 atoms): 4 to 8 s each on one shared H100.", "r²SCAN relaxation and single point, in our DFT code, 6 runs (159 to 160 atoms): 318 to 906 s each on 8 vCPUs (AMD EPYC 9755, Intel Xeon).", "single points in HSE06, DD-PBE0, HISS, with the search for lower states, in our DFT code, 4 runs (159 to 160 atoms): 41 to 78 s each on one H100.", "HSE06 relaxation and single point, in our DFT code, 4 runs (159 to 160 atoms): 23 to 50 s each on one H100.", "the molecule O₂ in each method, in our DFT code (2 atoms): 290 s on 8 vCPUs (AMD EPYC).", "r²SCAN force constants by finite differences, in our DFT code (160 atoms): 545 s on 8 vCPUs (Intel Xeon).", "single points in r²SCAN, HSE06, DD-PBE0, HISS, with the search for lower states, in our DFT code (160 atoms): 139 s on one H100.", "single points in HSE06, with the search for lower states, in our DFT code (160 atoms): 39 s on one H100."]}